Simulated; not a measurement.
{"formula": "La5Ru3Ga2", "space_group": "I2_13", "property": "Bader charges", "method": {"name": "r²SCAN, with Bader's analysis of the density", "program": "our DFT code", "known_error": "In our tests on over 100 crystals, our DFT code's and VASP's mean charges of an element differed by 0.01 e in the median, and by about 0.3 e at most, in perchlorates, where our DFT code's match a calculation with all the electrons."}, "notes": ["Sites are numbered by element in the order of the structure's list, and are given only where an element's atoms differ by 0.05 e or more.", "A Bader charge is not an oxidation state: in a salt it's usually smaller, and in an alloy it also counts how the atoms share the space.", "Our own script averages the atoms' charges, and gives any maximum of the density on a bond between two like atoms of a non-metal or metalloid to those atoms.", "Electrons between the atoms, as in an electride, count as an atom's unless the density has a maximum there."], "structure": {"cell": {"a": 9.902}, "sites": [["La", "8a", 0.1069, 0.1069, 0.1069], ["La", "12b", 0.442, 0, 0.25], ["Ru", "12b", 0.8684, 0, 0.25], ["Ga", "8a", 0.2928, 0.2928, 0.2928]], "relaxed_in": "r²SCAN", "starting_structure": "a calculated one from the Open Quantum Materials Database"}, "values": {"mean_charges_e": {"La": 1.1, "Ru": -1.53, "Ga": -0.47}, "charges_of_unlike_sites_e": {"La1": 1.0, "La2": 1.17}, "mean_basin_volumes_Å3": {"La": 24.1, "Ru": 26.6, "Ga": 21.3}}, "ground_state": {"method": "r²SCAN", "program": "our DFT code", "energy_above_hull_meV_per_atom": 0, "magnetic_order": "none"}, "run_times": {"this_property": ["Our DFT code, r²SCAN single point with Bader charges (20 atoms, 6×6×6 k-mesh): 27 s on 16 vCPUs (AMD EPYC)."]}}